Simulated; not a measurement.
{"formula": "Ba2Sr2In2N", "space_group": "I4_1/amd", "property": "electric field gradients and quadrupole couplings", "method": {"name": "r²SCAN", "program": "dft", "known_error": "In our tests on 74 crystals, none a known magnet or with a U, 83 quadrupole couplings lay typically 10% from the measured ones, but small ones can be far off, and in four salts with nearly degenerate d orbitals Fe's Mössbauer splittings were mostly 1.6 to 3 times too large."}, "notes": ["The gradients are for atoms at rest. Vzz is the tensor's principal value of largest size. A coupling is the size of eQVzz/h, for the isotope's tabulated quadrupole moment Q (Stone, IAEA, INDC(NDS)-0833, 2021).", "Spin–orbit coupling is left out, which can move the gradients at and beside In. In our tests it moved some heavy elements' by next to nothing, and Bi's in Bi₂Se₃ by over half.", "The gradients are those of the magnetic state, whose order, uneven filling of the orbitals or slight distortion can give a site a gradient or an asymmetry that the structure's symmetry forbids. Where it makes a site's atoms differ, the largest is given. An NQR line leaves out the hyperfine field of that order, which would split it."], "caution": "Some of these results are doubtful; see the notes after them.", "structure": {"origin_choice": 2, "cell": {"a": 5.344, "c": 31.537}, "sites": [["Ba", "8e", 0, 0.25, 0.792], ["Sr", "8e", 0, 0.25, 0.1257], ["In", "8e", 0, 0.25, 0.286], ["N", "4a", 0, 0.75, 0.125]], "relaxed_in": "r²SCAN", "starting_structure": "a calculated one, made by putting other elements into a structure from the Materials Project or the Crystallography Open Database and relaxing it with the learned potential PET-OMat"}, "values": {"sites": {"Ba": {"Vzz_1e21_V_per_m2": -8.71, "asymmetry": 0.88, "isotope": "137Ba", "quadrupole_coupling_size_MHz": 49.7, "highest_NQR_line_MHz": 27.9}, "Sr": {"Vzz_1e21_V_per_m2": -16.9, "asymmetry": 0.13, "isotope": "87Sr", "quadrupole_coupling_size_MHz": 125, "highest_NQR_line_MHz": 20.8}, "In": {"Vzz_1e21_V_per_m2": -7.46, "asymmetry": 0.35, "Vzz_axis": "at right angles to c", "isotope": "115In", "quadrupole_coupling_size_MHz": 139, "highest_NQR_line_MHz": 23.0}, "N": {"Vzz_1e21_V_per_m2": -1.66, "asymmetry": 0.0, "isotope": "14N", "quadrupole_coupling_size_MHz": 0.822, "highest_NQR_line_MHz": 0.617}}}, "ground_state": {"method": "r²SCAN", "program": "dft", "energy_above_hull_meV_per_atom": 31, "magnetic_order": "ferromagnetic", "kind_of_order_is_decided_in_this_method": false}, "notes_on_the_results": {"notes": ["By Löwdin's projections, In's p orbital along the axis of Vzz holds 0.79 electrons, and the two across it 0.69 each on average. These counts move charge from anions to cations, so they compare only between sites with like neighbours, and to about 0.03 electron. In our tests an imbalance of under 0.2 electron followed the gradient poorly.", "At Ba, Sr and N, a coarser mesh of k-points may change the gradient by up to a quarter, or by 0.04 × 10²¹ V/m² where it is small.", "Where the asymmetry is near 1, Vzz's sign and axis say little.", "The remaining notes are on the crystal's structure and ground state.", "The magnetic order is undecided, since a rougher run with opposed spins, which are slight within the atomic spheres, ended near or below parallel spins and wasn't followed up. DFT often gives a metal weak moments that the real one lacks, so this one's may not be real."]}, "run_times": {"this_property": ["r²SCAN single point with electric field gradients, 2 runs (14 atoms, spin-polarised): 42 s (400 k-points) and 43 s (243 k-points) on 16 vCPUs (AMD EPYC).", "r²SCAN single point (14 atoms, 243 k-points, spin-polarised): 41 s on 16 vCPUs (AMD EPYC).", "Together these used 34 vCPU-minutes."]}}